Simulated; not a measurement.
{"material": "NiAl(110) on Sr-ended SrHfO₃(101) (orthorhombic perovskite structure)", "family": "metal films on oxides and halides", "design": {"metal": "NiAl(110)", "substrate": "SrHfO3(101):Sr"}, "interface": "NiAl(110) on Sr-ended SrHfO₃(101) (orthorhombic perovskite structure)", "metal_structure": "caesium chloride", "model": "A clean film on a clean face, at 0 K. It is strained to a common cell with at least six of its atoms to a layer, and never to a smaller one or a multiple of that, even where the two lattices match, so it usually meets the face at many different sites. The work of adhesion is the work to part them, or twice the metal's surface energy if that is less. The contact angle follows from it by the Young–Dupré equation.", "method": "r²SCAN+rVV10 with PAW at 450 eV, in the DFT code. The learned potential PET-MAD searched for the face's reconstruction and the film's placing, and DFT relaxed the lowest that it found, with the ceramic's lower half held and the film's outer layers rigid. There is no dipole correction. Each material's crystal and surface energy, and an insulator's band edges, were calculated once beforehand, and aren't among this design's timed runs.", "check_against_measurements": {"summary": "The work of adhesion was compared with published wetting, mostly read at second hand (Harding 1970, Ogino 1973, Li 1992, Gladkikh 2015, and others). Nearly all is of liquid drops, whose works were divided by 0.78, the median ratio of the liquids' measured tensions to the calculated surface energies. On 46 pairs, changes were 0.73 J/m² off, against 0.84 for predicting none, but changes of substrate alone were no better than predicting none, and Fe, Co and Ni on silica came out about 1 J/m² too low. So the least change is supported only for a change of metal. A single contact angle, fitted to all pairs, does better, at 0.60. Pairs that reacted in the laboratory were left out, though some are allowed here, such as Ti on MgO. The angle was not scored, and the height and the barrier are unchecked. Three pairs that were found later, on Y₂O₃ and BaTiO₃, were missed by 0.4 to 0.6 J/m², and leave those figures nearly as they are. Only 16 of the listed crystals were compared, so the rest are unchecked, as are films of Sb, Bi and compounds.", "properties": {"work of adhesion": {"bar": "missed, with an error in a change of 0.73 J/m² where at most 0.45 was allowed, and 73% of signs right where 80% were needed", "least_change_taken_as_resolved": "0.8 J/m²"}}, "failed": {"a work of adhesion's change between two substrates": "an error in a change of 0.68 J/m², against a bar of 0.45 and 0.60 for predicting no change"}}, "warnings": ["This face's ending names its highest atoms, or an ionic crystal's highest cation, which needn't make up its whole outer plane.", "The film is perfectly ordered, and none of its elements is let gather at a face. Its contact angle is only formal."], "work_of_adhesion_J_per_m2": 1.54, "work_to_part_J_per_m2": 1.54, "work_to_part_before_sides_relax_J_per_m2": 2.25, "work_to_part_by_PET_MAD_J_per_m2": 1.18, "given_back_as_sides_relax_J_per_m2": {"film": 0.49, "ceramic": 0.21}, "contact_angle_degrees": 103, "metal_surface_energy_J_per_m2": 2.0, "ceramic_surface_energy_mean_of_both_faces_J_per_m2": 1.5, "first_layer_above_highest_ceramic_atom_angstrom": 2.4, "first_layer_to_nearest_ceramic_atom": {"Al–O": {"least_angstrom": 1.9, "mean_angstrom": 2.47, "film_atoms": 6, "film_atoms_near_the_least": 4, "near_means_within_angstrom": 0.35}, "Al–Hf": {"least_angstrom": 3.97, "mean_angstrom": 4.35, "film_atoms": 6, "film_atoms_near_the_least": 4, "near_means_within_angstrom": 0.35}, "Al–Sr": {"least_angstrom": 3.28, "mean_angstrom": 3.32, "film_atoms": 6, "film_atoms_near_the_least": 6, "near_means_within_angstrom": 0.35}, "Ni–O": {"least_angstrom": 3.46, "mean_angstrom": 3.56, "film_atoms": 6, "film_atoms_near_the_least": 6, "near_means_within_angstrom": 0.35}, "Ni–Hf": {"least_angstrom": 5.14, "mean_angstrom": 5.28, "film_atoms": 6, "film_atoms_near_the_least": 6, "near_means_within_angstrom": 0.35}, "Ni–Sr": {"least_angstrom": 2.87, "mean_angstrom": 3.04, "film_atoms": 6, "film_atoms_near_the_least": 6, "near_means_within_angstrom": 0.35}}, "in_the_top_angstrom_of_a_cell_of_the_bare_face": "4 O and 4 Sr", "area_angstrom2": 66.4, "film_principal_strains": [0.0072, -0.0484], "angle_as_laid_between_film_shortest_in_plane_bond_and_face_shortest_repeat_degrees": 33.7, "k_mesh": [3, 3, 1], "electron_barrier_with_HSE06_edges_eV": 1.7, "ceramic_HSE06_gap_on_its_mesh_eV": 5.88, "barrier_range_over_the_middle_atoms_eV": 0.39, "barrier_definition": "The bulk's HSE06 conduction edge, lined up on the electrostatic potential at the slab's middle atoms, less the slab's r²SCAN+rVV10 Fermi level. The range is the span of those atoms' line-ups. That span is between single sites of a thin, relaxed slab, and isn't the mean's error. In 173 test designs the innermost atoms alone moved the mean by at most about 0.25 eV.", "bulk_HSE06_and_r2SCAN_edges_seconds_on_16_CPUs": 79, "crystals": ["SrHfO₃ is indexed in Pnma, with a = 5.781 Å, b = 8.139 Å, c = 5.754 Å, as DFT relaxed it. It started from the Materials Project's entry mp-3378, which PET-MAD relaxed first.", "NiAl is indexed in Pm-3m, with a = 2.857 Å, as DFT relaxed it. It started from the Crystallography Open Database's entry 9008802, which PET-MAD relaxed first."], "structure_relaxed_by_PET_MAD": {"cell_angstrom": [[0.0, 8.139, 0.0], [-8.156, 0.0, 0.0], [0.0, 0.0, 30.294]], "elements": ["O", "O", "O", "O", "Hf", "Hf", "Hf", "Hf", "O", "O", "O", "O", "Sr", "Sr", "O", "O", "O", "O", "Sr", "Sr", "O", "O", "O", "O", "Hf", "Hf", "Hf", "Hf", "O", "O", "O", "O", "Sr", "Sr", "O", "O", "O", "O", "Sr", "Sr", "O", "O", "O", "O", "Hf", "Hf", "Hf", "Hf", "O", "O", "O", "O", "Sr", "Sr", "O", "O", "O", "O", "Sr", "Sr", "Al", "Al", "Al", "Al", "Al", "Al", "Ni", "Ni", "Ni", "Ni", "Ni", "Ni", "Al", "Al", "Al", "Al", "Al", "Al", "Ni", "Ni", "Ni", "Ni", "Ni", "Ni", "Al", "Al", "Al", "Al", "Al", "Al", "Ni", "Ni", "Ni", "Ni", "Ni", "Ni", "Al", "Al", "Al", "Al", "Al", "Al", "Ni", "Ni", "Ni", "Ni", "Ni", "Ni"], "positions_angstrom": [[-6.122, 2.038, 5.5], [-4.033, 4.129, 5.71], [-4.033, 8.087, 5.711], [-1.865, 6.107, 5.634], [-6.05, 0.064, 5.914], [-2.015, 8.111, 5.94], [-2.015, 4.103, 5.939], [-6.05, 4.012, 5.914], [-2.011, 2.037, 6.118], [-8.111, 0.047, 6.132], [-8.111, 4.029, 6.132], [-6.13, 6.108, 6.062], [-4.105, 6.106, 7.646], [-8.143, 6.106, 7.68], [-5.843, 3.756, 7.849], [-5.844, 0.319, 7.849], [-2.254, 7.852, 7.866], [-2.255, 4.36, 7.866], [-8.049, 2.038, 7.774], [-3.907, 2.037, 7.86], [-1.764, 2.035, 9.518], [-8.105, 4.385, 9.659], [-8.106, 7.824, 9.66], [-5.722, 6.105, 9.631], [-1.977, 0.008, 9.923], [-6.075, 0.005, 9.916], [-6.074, 4.066, 9.916], [-1.978, 4.063, 9.923], [-6.416, 2.035, 10.115], [-4.029, 0.302, 10.154], [-4.029, 3.768, 10.154], [-2.215, 6.104, 10.237], [-0.041, 6.105, 11.795], [-4.144, 6.106, 11.818], [-1.669, 3.818, 11.958], [-1.671, 0.252, 11.958], [-6.326, 7.879, 11.965], [-6.328, 4.329, 11.966], [-3.933, 2.035, 11.995], [-8.021, 2.036, 12.03], [-5.878, 2.036, 13.772], [-4.002, 4.293, 13.673], [-4.002, 7.916, 13.677], [-1.687, 6.105, 13.86], [-6.047, 8.116, 14.013], [-6.047, 4.093, 14.012], [-1.965, 0.001, 14.003], [-1.965, 4.069, 14.005], [-2.18, 2.035, 14.091], [-8.079, 0.194, 14.344], [-8.079, 3.877, 14.348], [-6.235, 6.105, 14.282], [-4.052, 6.107, 15.757], [-0.035, 6.102, 15.92], [-5.664, 3.929, 16.07], [-5.664, 0.146, 16.071], [-2.325, 8.025, 16.061], [-2.328, 4.185, 16.061], [-7.966, 2.034, 16.015], [-3.99, 2.036, 15.812], [-5.458, 4.044, 17.938], [-5.458, 8.166, 17.941], [-8.074, 4.072, 18.756], [-8.076, 8.134, 18.756], [-10.688, 4.1, 17.927], [-10.686, 8.105, 17.927], [-4.011, 6.106, 18.696], [-3.978, 2.036, 18.71], [-6.662, 6.103, 18.738], [-6.672, 2.035, 18.791], [-9.473, 6.103, 18.779], [-9.49, 2.034, 18.749], [-5.343, 6.102, 20.716], [-5.334, 2.033, 20.725], [-8.066, 6.103, 20.735], [-8.08, 2.033, 20.738], [-10.811, 6.104, 20.719], [-10.802, 2.034, 20.726], [-3.994, 4.068, 20.647], [-3.995, 8.137, 20.635], [-6.681, 4.066, 20.731], [-6.678, 8.137, 20.727], [-9.465, 4.07, 20.731], [-9.465, 8.136, 20.732], [-5.354, 4.068, 22.773], [-5.354, 8.137, 22.773], [-8.072, 4.068, 22.773], [-8.072, 8.137, 22.773], [-10.791, 4.068, 22.773], [-10.791, 8.137, 22.773], [-3.994, 6.103, 22.773], [-3.994, 2.033, 22.773], [-6.713, 6.103, 22.773], [-6.713, 2.033, 22.773], [-9.432, 6.103, 22.773], [-9.432, 2.033, 22.773], [-5.354, 6.103, 24.794], [-5.354, 2.033, 24.794], [-8.072, 6.103, 24.794], [-8.072, 2.033, 24.794], [-10.791, 6.103, 24.794], [-10.791, 2.033, 24.794], [-3.994, 4.068, 24.794], [-3.994, 8.137, 24.794], [-6.713, 4.068, 24.794], [-6.713, 8.137, 24.794], [-9.432, 4.068, 24.794], [-9.432, 8.137, 24.794]]}, "structure_relaxed_by_DFT": {"cell_angstrom": [[0.0, 8.139, 0.0], [-8.156, 0.0, 0.0], [0.0, 0.0, 30.294]], "elements": ["O", "O", "O", "O", "Hf", "Hf", "Hf", "Hf", "O", "O", "O", "O", "Sr", "Sr", "O", "O", "O", "O", "Sr", "Sr", "O", "O", "O", "O", "Hf", "Hf", "Hf", "Hf", "O", "O", "O", "O", "Sr", "Sr", "O", "O", "O", "O", "Sr", "Sr", "O", "O", "O", "O", "Hf", "Hf", "Hf", "Hf", "O", "O", "O", "O", "Sr", "Sr", "O", "O", "O", "O", "Sr", "Sr", "Al", "Al", "Al", "Al", "Al", "Al", "Ni", "Ni", "Ni", "Ni", "Ni", "Ni", "Al", "Al", "Al", "Al", "Al", "Al", "Ni", "Ni", "Ni", "Ni", "Ni", "Ni", "Al", "Al", "Al", "Al", "Al", "Al", "Ni", "Ni", "Ni", "Ni", "Ni", "Ni", "Al", "Al", "Al", "Al", "Al", "Al", "Ni", "Ni", "Ni", "Ni", "Ni", "Ni"], "positions_angstrom": [[-6.122, 2.038, 5.5], [-4.033, 4.129, 5.71], [-4.033, 8.087, 5.711], [-1.865, 6.107, 5.634], [-6.05, 0.064, 5.914], [-2.015, 8.111, 5.94], [-2.015, 4.103, 5.939], [-6.05, 4.012, 5.914], [-2.011, 2.037, 6.118], [-8.111, 0.047, 6.132], [-8.111, 4.029, 6.132], [-6.13, 6.108, 6.062], [-4.105, 6.106, 7.646], [-8.143, 6.106, 7.68], [-5.843, 3.756, 7.849], [-5.844, 0.319, 7.849], [-2.254, 7.852, 7.866], [-2.255, 4.36, 7.866], [-8.049, 2.038, 7.774], [-3.907, 2.037, 7.86], [-1.764, 2.035, 9.518], [-8.105, 4.385, 9.659], [-8.106, 7.824, 9.66], [-5.722, 6.105, 9.631], [-1.977, 0.008, 9.923], [-6.075, 0.005, 9.916], [-6.074, 4.066, 9.916], [-1.978, 4.063, 9.923], [-6.416, 2.035, 10.115], [-4.029, 0.302, 10.154], [-4.029, 3.768, 10.154], [-2.215, 6.104, 10.237], [-0.038, 6.104, 11.796], [-4.156, 6.104, 11.814], [-1.674, 3.806, 11.945], [-1.674, 0.263, 11.945], [-6.331, 7.875, 11.949], [-6.331, 4.334, 11.949], [-3.937, 2.035, 11.993], [-8.022, 2.034, 12.034], [-5.88, 2.034, 13.748], [-4.01, 4.296, 13.646], [-4.01, 7.912, 13.647], [-1.693, 6.104, 13.826], [-6.052, 8.117, 14.006], [-6.051, 4.091, 14.006], [-1.976, 0.0, 13.993], [-1.976, 4.068, 13.993], [-2.189, 2.034, 14.082], [-8.085, 0.203, 14.324], [-8.085, 3.864, 14.322], [-6.263, 6.104, 14.244], [-4.065, 6.103, 15.734], [-0.059, 6.104, 15.901], [-5.647, 3.935, 16.042], [-5.647, 0.133, 16.042], [-2.345, 8.017, 16.036], [-2.344, 4.19, 16.035], [-7.99, 2.034, 15.997], [-3.99, 2.034, 15.792], [-5.452, 4.043, 17.934], [-5.453, 8.164, 17.934], [-8.077, 4.072, 18.702], [-8.077, 8.136, 18.702], [-10.701, 4.104, 17.926], [-10.701, 8.104, 17.927], [-4.017, 6.103, 18.652], [-3.976, 2.034, 18.667], [-6.666, 6.104, 18.695], [-6.674, 2.034, 18.751], [-9.472, 6.104, 18.737], [-9.495, 2.034, 18.708], [-5.345, 6.104, 20.657], [-5.334, 2.034, 20.666], [-8.068, 6.104, 20.674], [-8.084, 2.034, 20.677], [-10.817, 6.104, 20.656], [-10.807, 2.034, 20.668], [-3.997, 4.069, 20.57], [-3.997, 8.138, 20.568], [-6.673, 4.067, 20.66], [-6.673, 8.141, 20.66], [-9.479, 4.072, 20.661], [-9.479, 8.136, 20.661], [-5.356, 4.068, 22.706], [-5.356, 8.138, 22.706], [-8.075, 4.068, 22.706], [-8.075, 8.138, 22.706], [-10.794, 4.068, 22.706], [-10.794, 8.138, 22.706], [-3.997, 6.103, 22.706], [-3.997, 2.034, 22.706], [-6.716, 6.103, 22.706], [-6.716, 2.034, 22.706], [-9.434, 6.103, 22.706], [-9.434, 2.034, 22.706], [-5.356, 6.103, 24.726], [-5.356, 2.034, 24.726], [-8.075, 6.103, 24.726], [-8.075, 2.034, 24.726], [-10.794, 6.103, 24.726], [-10.794, 2.034, 24.726], [-3.997, 4.068, 24.726], [-3.997, 8.138, 24.726], [-6.716, 4.068, 24.726], [-6.716, 8.138, 24.726], [-9.434, 4.068, 24.726], [-9.434, 8.138, 24.726]]}, "run_times": ["search of a film's placings with PET-MAD (108 atoms): 126 s on 16 vCPUs (AMD EPYC).", "r²SCAN+rVV10 relaxation of a slab, 5 runs (48 to 108 atoms): 37 to 357 s each on 16 vCPUs (AMD EPYC).", "r²SCAN+rVV10 levels of a slab (108 atoms): 63 s on 16 vCPUs (AMD EPYC)."]}